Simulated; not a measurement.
{"material": "A free film of rock salt (Fm-3m) GaN with (100) faces, 4 layers of cations thick, at its crystal's own lattice, bare", "series": ["A free film of rock salt (Fm-3m) GaN with (100) faces, at its crystal's own lattice, bare. What changes is the thickness.", "A free film of a compound in the phase rock salt (Fm-3m) with (100) faces, 4 layers of cations thick, at its crystal's own lattice, bare. What changes is the compound."], "method": "Plane-wave PAW DFT in VASP 6.6.1, with static nuclei and a 600 eV cutoff, on a neutral periodic film of Ga4N4 with 14 Å of vacuum and a dipole correction. It was cut from the crystal's r²SCAN+rVV10 structure (indexed on a cell of 4.218, 4.218 and 4.218 Å at 90.0°, 90.0° and 90.0°), with a face of 2.982 × 2.982 Å at 90.0°. Energies are on a 4×5 k-mesh that is shifted off Γ. Levels are on a 6×6 one with Γ, which can miss a band's edge, and so are HSE06's energies, as differences from r²SCAN+rVV10's. One-shot HSE06 is HSE06's energy and levels on r²SCAN+rVV10's orbitals, without self-consistency. There is no vibrational energy, substrate or electrode. The learned potential PET-MAD, with an electrostatic term of ours, relaxed 114 arrangements of a face on 1 cut between the layers of cations, with the inside held, and then 10 whole films. With its steps, r²SCAN+rVV10 relaxed 1 structure. No larger cell was searched, and no other phase unless the film fell into it. Every atom was free, with no symmetry. The other functionals' values are single points on that structure and on its crystal's. By our own marks, a film keeps its phase if at most a twentieth of its middle layers' bonds break, as few are new, and as vectors they lie within 0.35 Å of the crystal's on average. A bond that moves by over 1.2 Å counts as broken.", "known_errors": ["r²SCAN+rVV10's bare surface energies, as means over Wulff shapes, against 17 measured on oxides, nearly all by calorimetry on powders: 28% off on average (our mark is 25%), and 7 are too large in size; the changes between them are 79% off (mark 50%), and 37 of 49 go the right way. This missed our marks. The measurements disagree too: monoclinic ZrO2 has 3.45 J/m² by its heat of solution (Radha et al., 2009), and 1.93 by that of adsorbing water (Drazin and Castro, 2015).", "r²SCAN+rVV10's shifts of the outer atoms, against 18 from diffraction on TiO2, Al2O3, MgO and ZnO: 64% off on average (our mark is 40%), and 12 are too large in size; 16 of 18 have the right sign. This missed our marks.", "The crystals' ionisation energies in HSE06, one-shot or self-consistent, against 9 from photoemission on oxides and GaN: 7% off on average (our mark is 10%), and 3 are too large in size; the changes between them are 71% off (mark 50%), and 24 of 27 go the right way. This missed our marks.", "A search with twice the effort, from another seed, found a lower form, by over 0.02 J/m², in 0 of 40 bare films that keep their phase. The largest gain was 0.00 J/m², or 0% of their mean surface energy.", "The records give the forms so found, but a film with no such start may have missed as much.", "In PBEsol, Quantum ESPRESSO's energies for each area differ from VASP's by 1.1% on average, in 82 of our bare films.", "On average over the 22 of our bare GaN films that had both, one-shot HSE06 differs from self-consistent HSE06 by 0.2% in the energy for each area, +0.15 eV (+2.4%) in the ionisation energy and -0.00 eV (-0.1%) in the gap."], "thickness_at_the_crystal's_density_nm": 0.84, "r²SCAN+rVV10_phase": "Of the 12 bonds that its middle has as cut, it has broken 0, and it has made 0 new. As vectors they lie 0.02 Å from the crystal's. The coordination there is 6.0. So it keeps its phase.", "energies": {"about": "The film's energy over that of its crystal, for the area of its two faces, so it's their mean.", "surface_energy_J_per_m2": {"r²SCAN+rVV10": 1.394, "r²SCAN": 1.09, "PBEsol": 1.044, "LDA": 1.254, "one-shot HSE06": 1.024, "HSE06": 1.022, "spread_as_percent_of_the_main_value": 27}, "the_compound's_usual_phase": "wurtzite (P6₃mc)", "the_film's_energy_over_that_phase's_crystal_meV_per_cation": {"r²SCAN+rVV10": 1254.7, "r²SCAN": 1232.1, "PBEsol": 1163.2, "LDA": 1220.5, "one-shot HSE06": 1255.9, "HSE06": 1251.5}, "its_own_crystal's_part_of_that_meV_per_cation": {"r²SCAN+rVV10": 867.8, "r²SCAN": 929.5, "PBEsol": 873.2, "LDA": 872.5, "one-shot HSE06": 971.7, "HSE06": 967.8}}, "r²SCAN+rVV10_stress": {"about": "The film's stress beyond its crystal's, as the mean of its two faces. It's positive where a face would shrink, and x is along the cell's first axis.", "surface_stress_N_per_m": {"xx": 4.28, "yy": 4.27, "xy": 0.0}}, "levels_eV": {"the_top's_vacuum_over_the_bottom's": {"r²SCAN+rVV10": 0.0, "r²SCAN": 0.0, "PBEsol": 0.0, "LDA": 0.0, "HSE06": -0.01}, "about_the_edges": "Against the vacuum beside each face. The film's own edges are its last filled and first empty levels, wherever in the film they lie. The crystal's edges are those of the bulk, placed by the mean potential at the middle layers' cations, so they leave out surface states and confinement.", "the_film's_own_edges": {"r²SCAN+rVV10": {"top": {"ionisation_energy": 4.82, "electron_affinity": 4.07}, "bottom": {"ionisation_energy": 4.82, "electron_affinity": 4.07}, "gap": 0.75}, "one-shot HSE06": {"top": {"ionisation_energy": 5.28, "electron_affinity": 3.84}, "bottom": {"ionisation_energy": 5.28, "electron_affinity": 3.85}, "gap": 1.44}, "HSE06": {"top": {"ionisation_energy": 5.11, "electron_affinity": 3.66}, "bottom": {"ionisation_energy": 5.12, "electron_affinity": 3.66}, "gap": 1.45}}, "the_crystal's_edges": {"r²SCAN+rVV10": {"top": {"ionisation_energy": 4.78, "electron_affinity": 3.67}, "bottom": {"ionisation_energy": 4.78, "electron_affinity": 3.67}, "gap": 1.11}, "one-shot HSE06": {"top": {"ionisation_energy": 5.24, "electron_affinity": 3.44}, "bottom": {"ionisation_energy": 5.25, "electron_affinity": 3.45}, "gap": 1.8}, "HSE06": {"top": {"ionisation_energy": 5.06, "electron_affinity": 3.19}, "bottom": {"ionisation_energy": 5.07, "electron_affinity": 3.19}, "gap": 1.88}}}, "r²SCAN+rVV10_structure": {"about": "Coordinations are Hoppe's effective ones, with their weighted bond lengths. An anion's charge is Bader's, with its hydrogens'. A face's anions are those down to 1.2 Å under its outer layer of cations.", "space_group_within_0.05_A": "P4/nmm", "its_cut_leaves_two_like_faces": true, "the_crystal": {"coordination": 6.0, "bond_A": 2.109, "bader_charge_e": 1.73, "anions": ["1 N on 6 cations at 2.11 Å, -1.73 e"]}, "layers_of_cations_from_the_top": {"coordination": [5.0, 6.0, 6.0, 5.0], "bond_A": [2.101, 2.11, 2.11, 2.101], "bader_charge_e": [1.67, 1.71, 1.71, 1.67]}, "spacings_between_them_A": [2.053, 2.13, 2.053], "their_changes_from_the_crystal's_percent": [-2.7, 1.0, -2.7], "each_face's_anions_and_any_foreign_ones_inside": {"top": ["1 N on 5 cations at 2.11 Å, -1.65 e"], "bottom": ["1 N on 5 cations at 2.11 Å, -1.65 e"]}, "cell_A": [[2.982, 0.0, 0.0], [0.0, 2.982, 0.0], [0.0, 0.0, 20.3]], "fractional_positions": {"N": "0.5015 0.5001 0.6563; 0.0016 0.0001 0.5517; 0.5016 0.5001 0.4483; 0.0016 0.0001 0.3437", "Ga": "0.0016 0.0001 0.6536; 0.5017 0.5002 0.5525; 0.0017 0.0003 0.4475; 0.5018 0.5004 0.3464"}}, "run_times": ["a crystal's r²SCAN+rVV10 relaxation in VASP, with steps from PET-MAD, 2 runs (2 to 4 atoms): 236 to 391 s each on 8 vCPUs (AMD EPYC).", "a search of the faces with the learned potential PET-MAD, 2 runs (8 atoms): 37 to 78 s each on 16 vCPUs (Intel Xeon).", "a film's r²SCAN+rVV10 relaxation in VASP, with steps from PET-MAD (8 atoms): 194 s on 8 vCPUs (AMD EPYC).", "a film's single points in VASP, in r²SCAN+rVV10, r²SCAN, PBEsol and the LDA, with Bader's charges by critic2 (8 atoms): 271 s on 8 vCPUs (AMD EPYC).", "a film's one-shot HSE06 single point in VASP, after one in r²SCAN+rVV10 (8 atoms): 159 s on 8 vCPUs (Intel Xeon).", "a film's HSE06 single point in VASP, after one in r²SCAN+rVV10 (8 atoms): 792 s on 16 vCPUs (Intel Xeon).", "a crystal's single points in VASP, in r²SCAN+rVV10, r²SCAN, PBEsol and the LDA, with Bader's charges by critic2, 3 runs (2 to 4 atoms): 108 to 286 s each on 8 vCPUs (AMD EPYC).", "a crystal's one-shot HSE06 single point in VASP, after one in r²SCAN+rVV10, 3 runs (2 to 4 atoms): 308 to 348 s each on 8 vCPUs (AMD EPYC).", "a crystal's HSE06 single point in VASP, after one in r²SCAN+rVV10 (2 atoms): 1,406 s on 16 vCPUs (AMD EPYC).", "a crystal's HSE06 single point in VASP, after one in r²SCAN+rVV10, 2 runs (2 to 4 atoms): 1,223 to 1,666 s each on 32 vCPUs (AMD EPYC, Intel Xeon)."]}